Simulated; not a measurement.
{"formula": "KCuTiSeS2", "space_group": "P2_1/m", "property": "electric field gradients and quadrupole couplings", "method": {"name": "r²SCAN", "program": "dft", "known_error": "In our tests on 74 crystals, 83 quadrupole couplings of various elements lay typically 10% from the measured ones, and within 25% four times in five, though small ones can be far off."}, "notes": ["The gradients are for atoms at rest. Vzz is the tensor's principal value of largest size. A coupling is the size of eQVzz/h, for the isotope's tabulated quadrupole moment Q (Stone, IAEA, INDC(NDS)-0833, 2021). A site's number counts its element's sites in the structure's order.", "The remaining notes are on the crystal's structure and ground state.", "r²SCAN puts Cu's and Ag's filled d levels too high, so such a compound's gap is typically 0.6 to 1.1 eV too narrow, and can close."], "caution": "Some of these results are doubtful; see the notes after them.", "structure": {"cell": {"a": 8.21, "b": 3.656, "c": 9.285, "beta": 112.53}, "sites": [["K", "2e", 0.2263, 0.25, 0.244], ["Cu", "2e", 0.0809, 0.25, 0.6044], ["Ti", "2e", 0.6831, 0.25, 0.1577], ["Se", "2e", 0.754, 0.25, 0.4468], ["S", "2e", 0.1222, 0.25, 0.858], ["S", "2e", 0.5334, 0.25, 0.8683]], "relaxed_in": "r²SCAN", "starting_structure": "a calculated one from the Open Quantum Materials Database"}, "values": {"sites": {"K": {"Vzz_1e21_V_per_m2": -1.4, "asymmetry": 0.44, "isotope": "39K", "quadrupole_coupling_size_MHz": 2.04, "highest_NQR_line_MHz": 1.06}, "Cu": {"Vzz_1e21_V_per_m2": 0.84, "asymmetry": 0.25, "Vzz_axis": "at 17° to its shortest bond (to S)", "isotope": "63Cu", "quadrupole_coupling_size_MHz": 4.47, "highest_NQR_line_MHz": 2.26}, "Ti": {"Vzz_1e21_V_per_m2": -2.41, "asymmetry": 0.54, "isotope": "49Ti", "quadrupole_coupling_size_MHz": 14.4, "highest_NQR_line_MHz": 2.99}, "Se": {"Vzz_1e21_V_per_m2": 9.66, "asymmetry": 0.86}, "S1": {"Vzz_1e21_V_per_m2": 3.07, "asymmetry": 0.94, "isotope": "33S", "quadrupole_coupling_size_MHz": 5.16, "highest_NQR_line_MHz": 2.93}, "S2": {"Vzz_1e21_V_per_m2": -2.23, "asymmetry": 0.56, "isotope": "33S", "quadrupole_coupling_size_MHz": 3.74, "highest_NQR_line_MHz": 1.97}}}, "ground_state": {"method": "r²SCAN", "program": "dft", "energy_above_hull_meV_per_atom": 1, "magnetic_order": "none"}, "notes_on_the_results": {"notes": ["By Löwdin's projections, Cu's d orbitals hold 9.74 electrons, and dxy + dx²−y² − (dxz + dyz)/2 − dz² is +0.04, with z along the axis of Vzz. These counts move charge from anions to cations, so they compare only between sites with like neighbours, and to about 0.03 electron. A positive imbalance makes Vzz more positive, but uneven p orbitals, which aren't counted, often outweigh it.", "At K, Ti, Se, S1 and S2, a coarser mesh of k-points may change the gradient by up to a quarter, or by 0.04 × 10²¹ V/m² where it is small.", "Where the asymmetry is near 1, Vzz's sign and axis say little."]}, "run_times": {"this_property": ["r²SCAN single point with electric field gradients, 2 runs (12 atoms): 23 s (350 k-points) and 38 s (756 k-points) on 16 vCPUs (Intel Xeon).", "r²SCAN single point (12 atoms, 350 k-points): 32 s on 16 vCPUs (Intel Xeon).", "Together these used 25 vCPU-minutes."]}}